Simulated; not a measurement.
{"formula": "Cu2SiTe3", "space_group": "Cc", "property": "surface energy and band edges", "of": {"face": "(1 1 0)", "terminations": ["half a plane of Cu, with Te at 0.65 Å and Cu at 1.02 Å beneath it as cut", "half a plane of Cu, with Te at 0.31 Å and Cu at 1.08 Å beneath it as cut"]}, "method": {"name": "r²SCAN+rVV10 on a slab", "program": "dft"}, "notes": ["The cut leaves half of one plane on each side, and a face that ends in a whole plane can have very different values.", "The cut breaks 9.7 Cu–Te (2.54 to 2.59 Å) bonds per nm², for the two new faces together.", "The slab's two sides differ, so its energy and stress are their means, and any pair of numbers is in the order of the terminations.", "The slab is bare and stoichiometric. A learned potential (PET-OMat) chose its cut.", "The values leave out spin–orbit coupling.", "The remaining notes are on the crystal's structure and ground state.", "The ground state's two gaps alone don't show whether spin–orbit coupling has inverted the bands.", "r²SCAN+rVV10 puts Cu's and Ag's filled d levels too high, so such a compound's gap is typically 0.6 to 1.1 eV too narrow, and can close.", "With spin–orbit coupling a gap in r²SCAN+rVV10 is usually too narrow, unless the bands are inverted, so it needn't be nearer the real one than the gap without."], "caution": "Some of these results are doubtful; see the notes after them.", "values": {"mean_surface_energy_J_per_m2": null, "ionisation_energy_eV": null, "electron_affinity_eV": null}, "structure": {"cell": {"a": 7.191, "b": 12.532, "c": 7.208, "beta": 108.97}, "sites": [["Cu", "4a", 0, 0.0851, 0], ["Cu", "4a", 0.0127, 0.2534, 0.5045], ["Si", "4a", 0.0219, 0.415, 0.0201], ["Te", "4a", 0.3799, 0.084, 0.1345], ["Te", "4a", 0.3858, 0.2481, 0.6329], ["Te", "4a", 0.391, 0.4151, 0.1265]], "relaxed_in": "r²SCAN+rVV10", "starting_structure": "a calculated one from the Materials Project", "slab": {"atoms": 72, "thickness_A": 17.9, "surface_cell": {"a": 7.22, "b": 14.42, "gamma": 99.3}}}, "ground_state": {"method": "r²SCAN+rVV10", "program": "dft", "energy_above_hull_meV_per_atom": 21, "magnetic_order": "none"}, "notes_on_the_results": {"notes": ["As cut, the slab has an electric field inside, from a polar cut or from charge that passes between its sides, and it wasn't relaxed. Another termination of this face needn't have one. Such a field tilts a slab's levels, and makes its energy depend on its thickness. So its figures are unreliable, and none is given as a value.", "The remaining notes are on the crystal's structure and ground state.", "Only estimates put some other structures of this formula higher, so one may still be lower. They rest on stored DFT results in the DFT code's r²SCAN, shifted by a fit to the scale of the DFT code's r²SCAN+rVV10. Only the shift depends on structures that a learned potential relaxed."], "on_the_method": {"known_error": "None applies, since it gives no value."}}, "run_times": {"this_property": ["The learned potential PET-OMat, first guess at the structure, which DFT may not use (12 atoms): 11 s on 4 vCPUs (AMD EPYC).", "The learned potential PET-OMat, screening and relaxations of candidate slabs, 5 runs (at most 128 atoms): from 68 s (1 face) to 6.2 min (15 faces) on 16 vCPUs (AMD EPYC), summing to 12 min.", "r²SCAN+rVV10 single point, 8 runs: from 26 s (12 atoms, 80 k-points) to 12 min (12 atoms, 704 k-points) on 4 vCPUs, summing to 28 min.", "r²SCAN+rVV10 single point, 25 runs: from 15 s (24 atoms, 9 k-points, cell with vacuum) to 9.6 min (120 atoms, 24 k-points, cell with vacuum) on 16 vCPUs, summing to 54 min.", "r²SCAN+rVV10 single point, 2 runs (cell with vacuum): 5 s (72 atoms, 8 k-points) and 6 s (36 atoms, 48 k-points) on one H100 GPU.", "r²SCAN+rVV10 single point, 5 runs: from 51 s (24 atoms, 48 k-points) to 1.8 min (12 atoms, 640 k-points) on 4 vCPUs, summing to 6.0 min.", "r²SCAN+rVV10 relaxation in a fixed cell (24 atoms, 16 k-points, cell with vacuum, 5 steps): 1.7 min on 4 vCPUs (AMD EPYC 9R45).", "r²SCAN+rVV10 relaxation in a fixed cell, 12 runs (cell with vacuum): from 39 s (24 atoms, 12 k-points, 6 steps) to 12 min (120 atoms, 12 k-points, 8 steps) on 16 vCPUs, summing to 35 min.", "r²SCAN+rVV10 single point with band energies, 3 runs (36 atoms, bands at 20 k-points, cell with vacuum): from 51 s (16 k-points) to 2.6 min (56 k-points) on 16 vCPUs (AMD EPYC), summing to 4.5 min.", "r²SCAN+rVV10 single point with band energies, 2 runs (12 atoms, bands at 1 k-point): 16 s (4×4×4 k-mesh) and 19 s (60 k-points) on 4 vCPUs (AMD EPYC).", "HSE06 single point with band energies (12 atoms, 60 k-points, bands at 4 k-points): 56 s on 16 vCPUs (AMD EPYC).", "HSE06 single point (12 atoms, 60 k-points): 3.5 min on 16 vCPUs (AMD EPYC).", "HSE06 single point, 5 runs (cell with vacuum): from 75 s (24 atoms, 9 k-points) to 17 min (72 atoms, 6 k-points) on 16 vCPUs (AMD EPYC), summing to 26 min.", "Together these used 38 vCPU-hours and 11 s of an H100.", "These runs were for 9 cuts of its faces together."]}}